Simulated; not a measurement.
{"formula": "Y(NO3)3", "space_group": "P2_1/c", "property": "orbital make-up of the electronic states", "method": {"name": "r²SCAN+rVV10, with Löwdin's projections of the states", "program": "our DFT code", "known_error": "In our tests on 61 crystals, our DFT code and VASP agreed within 0.05 eV on a centre and 1 point on a share nine times in ten, but another choice of orbitals often changes a share by 10 to 60% of itself, and typically moves a centre by 0.1 eV, or by 0.3 for an early metal's d and 0.7 for a metal's p."}, "notes": ["Our DFT code projects the states on free atoms' orbitals, made orthogonal by Löwdin's method, and our own script averages over energy, so counts and shares are approximate.", "A shell's centre is the mean energy of the middle 80% of its filled states, over all its element's atoms, and its marks are the means around their 10% and 90% points. Its count includes its share of the bonds, so a formally empty shell has one too.", "What a shell has below the lowest energy that is counted, as in the 2s bands of N, O and F, is left out, so its count can be short.", "Energies are from the valence-band top, and states are counted down to −12 eV. A shell may have gaps between its marks, so its centre is a mean and needn't be a level. Weight in a distant band can pull a mark far out, and the centre too.", "The shares of the highest filled and the lowest empty state are means over any states that are degenerate with them. Those within 0.3 eV can differ, since a flatter band nearby can outweigh that state.", "The rest of the states lies in shells that aren't named, such as most elements' outer s, or in no orbital, as between the atoms. Most metals' empty p shells aren't projected on, so their neighbours' counts and shares take in part of that weight.", "The d shell of Y is wide enough to take in part of the neighbours' states, so its weight in the filled states can be too high.", "The remaining notes are on the crystal's structure and ground state.", "The gap in r²SCAN+rVV10 is typically 20 to 30% too narrow, by our tests."], "values": {"filled_shells": {"Y 4d": {"electrons_per_atom": 1.1, "centre_eV": -4.09, "lower_mark_eV": -9.0, "upper_mark_eV": -0.6}, "N 2p": {"electrons_per_atom": 1.8, "centre_eV": -7.54, "lower_mark_eV": -8.1, "upper_mark_eV": -7.0}, "O 2p": {"electrons_per_atom": 4.4, "centre_eV": -2.99, "lower_mark_eV": -8.1, "upper_mark_eV": -0.5}}, "shares_within_0.3_eV_of_the_valence_band_top_percent": {"O 2p": 97, "Y 4d": 2, "the rest": 1}, "shares_within_0.3_eV_of_the_conduction_band_bottom_percent": {"O 2p": 51, "N 2p": 39, "Y 4d": 7, "the rest": 3}, "shares_of_the_highest_filled_state_percent": {"O 2p": 98, "Y 4d": 1, "the rest": 1}, "shares_of_the_lowest_empty_state_percent": {"O 2p": 47, "N 2p": 39, "Y 4d": 10, "the rest": 4}}, "structure": {"cell": {"a": 10.876, "b": 6.098, "c": 9.567, "beta": 93.06}, "sites": [["Y", "4e", 0.2375, 0.178, 0.2105], ["N", "4e", 0.0075, 0.1123, 0.6715], ["N", "4e", 0.2894, 0.7288, 0.195], ["N", "4e", 0.3847, 0.2149, 0.9691], ["O", "4e", 0.0474, 0.2375, 0.5804], ["O", "4e", 0.0779, 0.07, 0.777], ["O", "4e", 0.0975, 0.5349, 0.8425], ["O", "4e", 0.2219, 0.6795, 0.6015], ["O", "4e", 0.2658, 0.2307, 0.9556], ["O", "4e", 0.3147, 0.5309, 0.1876], ["O", "4e", 0.3323, 0.6575, 0.7947], ["O", "4e", 0.4285, 0.1543, 0.085], ["O", "4e", 0.4445, 0.2385, 0.3687]], "relaxed_in": "r²SCAN+rVV10", "starting_structure": "a calculated one from the Materials Project"}, "ground_state": {"method": "r²SCAN+rVV10", "program": "our DFT code", "energy_above_hull_meV_per_atom": 0, "magnetic_order": "none"}, "run_times": {"this_property": ["Our DFT code, r²SCAN+rVV10 single point with density of states (52 atoms, 36 k-points, 270-point k-mesh for the density of states): 85 s on 16 vCPUs (AMD EPYC)."]}}